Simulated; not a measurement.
{"formula": "Zr3Ti2Rh3", "space_group": "Immm", "property": "a calculation that gave no result", "of": {"calculation": "magnetocrystalline anisotropy", "settings": {"functional": "r2SCAN", "self-consistent": false}}, "method": {"name": "magnetocrystalline anisotropy, for the crystal as relaxed in r²SCAN", "program": "dft"}, "notes": ["The remaining notes are on the crystal's structure and ground state.", "r²SCAN can give a metal moments that are too large, or that the real one lacks, and can choose the wrong order."], "caution": "The crystal's structure or ground state is in some doubt; see the notes after the results.", "structure": {"cell": {"a": 3.367, "b": 4.466, "c": 18.617}, "sites": [["Zr", "2a", 0, 0, 0], ["Zr", "4j", 0.5, 0, 0.3753], ["Ti", "4i", 0, 0, 0.2419], ["Rh", "2c", 0.5, 0.5, 0], ["Rh", "4j", 0.5, 0, 0.1243]], "relaxed_in": "r²SCAN", "starting_structure": "a calculated one from the Alexandria database"}, "ground_state": {"method": "r²SCAN", "program": "dft", "energy_above_hull_meV_per_atom": 94, "magnetic_order": "ferromagnetic", "kind_of_order_is_decided_in_this_method": false}, "notes_on_the_results": {"notes": ["The anisotropy is not settled, since the spins' response to spin–orbit coupling could not be solved.", "The remaining notes are on the crystal's structure and ground state.", "The magnetic order is undecided, since the lowest states are too close to rank with confidence."]}, "run_times": {"this_calculation": ["r²SCAN single point with force-theorem magnetic anisotropy, stopped by an error (8 atoms, 288 k-points, spin-polarised): 22 s on 16 vCPUs (AMD EPYC)."]}}